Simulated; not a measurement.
{"formula": "Y5Ni2Au2", "space_group": "Cmce", "property": "electric field gradients and quadrupole couplings", "method": {"name": "r²SCAN", "program": "our DFT code", "known_error": "These runs use's own PAW data, which differ from the ground state's."}, "notes": ["The gradients are for atoms at rest. Vzz is the tensor's principal value of largest size. A coupling is the size of eQVzz/h, for the isotope's tabulated quadrupole moment Q (Stone, IAEA, INDC(NDS)-0833, 2021). A site's number counts its element's sites in the structure's order.", "Spin–orbit coupling is left out, which can move the gradients at and beside Au. In our tests it moved some heavy elements' by next to nothing, and Bi's in Bi₂Se₃ by over half."], "caution": "Some of these results are doubtful; see the notes after them.", "structure": {"cell": {"a": 15.656, "b": 7.249, "c": 7.371}, "sites": [["Y", "4a", 0, 0, 0], ["Y", "16g", 0.1333, 0.1765, 0.3238], ["Ni", "8f", 0, 0.1107, 0.612], ["Au", "8d", 0.2099, 0, 0]], "relaxed_in": "r²SCAN", "starting_structure": "a calculated one from the Alexandria database"}, "values": {"sites": {"Y1": {"Vzz_1e21_V_per_m2": 0.81, "asymmetry": 0.69}, "Y2": {"Vzz_1e21_V_per_m2": 2.7, "asymmetry": 0.72}, "Ni": {"Vzz_1e21_V_per_m2": -1.03, "asymmetry": 0.08, "isotope": "61Ni", "quadrupole_coupling_size_MHz": 4.05, "highest_NQR_line_MHz": 2.03}, "Au": {"Vzz_1e21_V_per_m2": -26.8, "asymmetry": 0.25, "Vzz_axis": "along a (towards a neighbouring Y)", "isotope": "197Au", "quadrupole_coupling_size_MHz": 354, "highest_NQR_line_MHz": 179}}}, "ground_state": {"method": "r²SCAN", "program": "our DFT code", "energy_above_hull_meV_per_atom": 58, "magnetic_order": "none"}, "notes_on_the_results": {"notes": ["By Löwdin's projections in our DFT code, Au's d orbitals hold 9.57 electrons, and dxy + dx²−y² − (dxz + dyz)/2 − dz² is +0.01, with z along the axis of Vzz. These counts move charge from anions to cations, so they compare only between sites with like neighbours, and to about 0.03 electron. A positive imbalance makes Vzz more positive, but uneven p orbitals, which aren't counted, often outweigh it.", "The gradient at Au is less sure than the known error says. Those of linear gold(I) were 11 to 38% too small, and those of square-planar gold(III) up to 1.9 mm/s off, most of all where the measured one is near zero.", "The gradient at Ni is less sure than the known error says. In our repeats of gradients over 0.3 × 10²¹ V/m² that passed our other checks, our DFT code's and VASP's sizes differed by over a quarter at 17 of 48 sites of Ni, against 4% of the sites of most other elements.", "At Y1, Y2 and Ni, a coarser mesh of k-points may change the gradient by up to a quarter, or by 0.04 × 10²¹ V/m² where it is small."]}, "run_times": {"this_property": ["Our DFT code, r²SCAN single point with electric field gradients (18 atoms, 480 k-points): 85 s on 4 vCPUs (Intel Xeon).", "Our DFT code, r²SCAN single point with electric field gradients on a coarser k-mesh as a check (18 atoms, 240 k-points): 39 s on 4 vCPUs (AMD EPYC).", "Our DFT code, r²SCAN single point (18 atoms, 240 k-points): 24 s on 16 vCPUs (Intel Xeon).", "Together these used 15 vCPU-minutes."]}}